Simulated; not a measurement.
{"formula": "TiAl2Ge", "space_group": "I4/mmm", "property": "relaxed structure and formation energy", "method": {"name": "r²SCAN", "program": "dft", "known_error": "On alloys and other crystals with few anions or none in our tests, it missed measured formation enthalpies by 0.05 eV per atom and volumes by 1.5% on average. Its competing phases and elements may have used any of our builds. Put on one zero, their energies agreed within 0.13 meV per atom in nine of ten, but about one magnetic run in fifty ended in another state."}, "notes": ["A learned potential took the relaxation's first steps, and DFT finished it. No distortion of lower symmetry was looked for, except any that an order of spins or orbitals brings, so the crystal may be unstable against one.", "The hull is built from a list of measured and predicted phases of these elements, in the same method. Most of those were relaxed by a learned potential and then loosely by DFT, which in a few left the potential's cell as it was.", "In our tests the cohesive energies of 22 transition metals missed by 0.4 eV per atom on average, and a compound carries its elements' errors in proportion.", "The states at the Fermi level are averaged over about 0.1 eV.", "The formation energy is relative to ω-Ti (lower in r²SCAN than its usual form), fcc Al and diamond Ge.", "Our list of phases has no other structure of this formula, so none was compared."], "values": {"formation_energy_eV_per_atom": -0.381, "energy_above_hull_meV_per_atom": 25, "cohesive_energy_eV_per_atom": 4.32, "band_gap_eV": 0.0, "states_at_fermi_level_per_eV_per_atom": 0.44, "unenhanced_sommerfeld_coefficient_mJ_per_K2_per_mol_of_atoms": 1.05, "density_g_per_cm3": 4.67, "volume_Å3_per_atom": 15.49, "magnetic_order": "none", "dimensions_of_bonding": 3, "is_polar": false, "nearest_neighbours_Å": {"Al–Al": 2.67, "Ti–Ge": 2.67}, "neighbours": {"Ti": "4 Ge at 2.67 Å and 8 Al at 2.88 Å [cuboctahedron]", "Al": "4 Al at 2.67 Å, 4 Ti at 2.88 Å and 4 Ge at 2.88 Å [cuboctahedron]", "Ge": "4 Ti at 2.67 Å and 8 Al at 2.88 Å [cuboctahedron]"}, "shortest_distances_of_other_pairs_Å": {"Ti–Ti": 3.77, "Ge–Ge": 3.77}, "lowest_mixture_of_other_formulas": [{"formula": "TiAl3", "space_group": "I4/mmm", "share_of_atoms": 0.6, "formation_energy_eV_per_atom": -0.44}, {"formula": "Ti2AlGe3", "space_group": "Amm2", "share_of_atoms": 0.3, "formation_energy_eV_per_atom": -0.473, "structure_is_from": "the Materials Project"}, {"formula": "Ge", "share_of_atoms": 0.1}], "energy_above_that_mixture_meV_per_atom": 25}, "structure": {"cell": {"a": 3.769, "c": 8.724}, "sites": [["Ti", "2a", 0, 0, 0], ["Al", "4d", 0, 0.5, 0.25], ["Ge", "2b", 0, 0, 0.5]], "relaxed_in": "r²SCAN", "before_relaxation": {"source": "a calculated one from the Alexandria database", "space_group": "I4/mmm", "cell": {"a": 3.794, "c": 8.792}, "sites": [["Ti", "2a", 0, 0, 0], ["Al", "4d", 0, 0.5, 0.25], ["Ge", "2b", 0, 0, 0.5]]}}, "notes_on_the_results": {"notes": ["The relaxed crystal is itself among the listed phases, one from Alexandria.", "No lower state came from starting with parallel or opposed spins."]}, "run_times": {"relaxation_and_ground_state": ["The learned potential PET-MAD, first guess at the structure, which DFT may not use (4 atoms): 9 s on 4 vCPUs (Intel Xeon).", "r²SCAN single point, 7 runs: from 5 s (4 atoms, 512 k-points, light settings) to 11 s (8 atoms, 256 k-points, spin-polarised, light settings) on 4 vCPUs (AMD EPYC), summing to 55 s.", "r²SCAN relaxation (4 atoms, 600 k-points, 5 steps): 8 s on 4 vCPUs (AMD EPYC).", "r²SCAN relaxation (4 atoms, 3,888 k-points, 4 steps): 10 s on 16 vCPUs (AMD EPYC).", "r²SCAN single point with band energies (4 atoms, 864 k-points, bands at 336 k-points): 11 s on 4 vCPUs (AMD EPYC).", "Together these used 8.2 vCPU-minutes."]}}